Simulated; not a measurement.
{"formula": "ScZrIn2", "space_group": "Cmmm", "property": "relaxed structure and formation energy", "method": {"name": "r²SCAN", "program": "dft", "known_error": "On alloys and other crystals with few anions or none in our tests, it missed measured formation enthalpies by 0.05 eV per atom and volumes by 1.5% on average. Its competing phases and elements may have used any of our builds. Put on one zero, their energies agreed within 0.13 meV per atom in nine of ten, but about one magnetic run in fifty ended in another state."}, "notes": ["A learned potential took the relaxation's first steps, and DFT finished it. No distortion of lower symmetry was looked for, except any that an order of spins or orbitals brings, so the crystal may be unstable against one.", "The hull is built from a list of measured and predicted phases of these elements, in the same method. Most of those were relaxed by a learned potential and then loosely by DFT, which in a few left the potential's cell as it was.", "In our tests the cohesive energies of 22 transition metals missed by 0.4 eV per atom on average, and a compound carries its elements' errors in proportion.", "The states at the Fermi level are averaged over about 0.1 eV.", "The formation energy is relative to hcp Sc (ferromagnetic in r²SCAN, unlike the real metal; the moments lower that metal by about 40 meV per Sc atom), ω-Zr (lower in r²SCAN than its usual form) and tetragonal In.", "r²SCAN can give a metal moments that are too large, or that the real one lacks, and can choose the wrong order."], "caution": "Some of these results are doubtful; see the notes after them.", "structure": {"cell": {"a": 6.345, "b": 8.845, "c": 3.15}, "sites": [["Sc", "2a", 0, 0, 0], ["Zr", "2b", 0.5, 0, 0], ["In", "4f", 0.25, 0.25, 0.5]], "relaxed_in": "r²SCAN", "before_relaxation": {"source": "a calculated one from the Alexandria database", "space_group": "Cmmm", "cell": {"a": 6.349, "b": 8.864, "c": 3.168}, "sites": [["Sc", "2a", 0, 0, 0], ["Zr", "2b", 0.5, 0, 0], ["In", "4f", 0.25, 0.25, 0.5]]}}, "values": {"formation_energy_eV_per_atom": -0.485, "energy_above_hull_meV_per_atom": 10, "cohesive_energy_eV_per_atom": 4.11, "band_gap_eV": 0.0, "states_at_fermi_level_per_eV_per_atom": 0.5, "unenhanced_sommerfeld_coefficient_mJ_per_K2_per_mol_of_atoms": 1.17, "density_g_per_cm3": 6.87, "volume_Å3_per_atom": 22.1, "magnetic_order": "antiferromagnetic", "kind_of_order_is_decided_in_this_method": false, "net_moment_μB_per_formula_unit": 0.0, "dimensions_of_bonding": 3, "is_polar": false, "nearest_neighbours_Å": {"Sc–In": 3.14, "Zr–In": 3.14}, "neighbours": {"Sc": "8 In at 3.14 Å, 2 Sc at 3.15 Å and 2 Zr at 3.17 Å [cuboctahedron]", "Zr": "8 In at 3.14 Å, 2 Zr at 3.15 Å and 2 Sc at 3.17 Å [cuboctahedron]", "In": "4 Zr at 3.14 Å, 4 Sc at 3.14 Å and 4 In (2 at 3.15 and 2 at 3.17 Å) [cuboctahedron]"}, "lowest_mixture_of_other_formulas": [{"formula": "Sc4ZrIn5", "space_group": "P4/mmm", "share_of_atoms": 0.625, "formation_energy_eV_per_atom": -0.532, "structure_is_from": "Alexandria"}, {"formula": "ZrIn", "space_group": "P4/mmm", "share_of_atoms": 0.375, "formation_energy_eV_per_atom": -0.434, "structure_is_from": "the Materials Project"}], "energy_above_that_mixture_meV_per_atom": 10}, "notes_on_the_results": {"notes": ["Another structure of this formula, one from Alexandria in space group P4/mmm, lies 8 meV per atom below the crystal. That structure has a formation energy of −0.493 eV per atom and 22.1 Å³ per atom, and is listed with 4 atoms in its primitive cell. On its own mesh of k-points, that structure's gap is zero in r²SCAN.", "The magnetic order is undecided, since the lowest states are too close to rank with confidence."]}, "run_times": {"relaxation_and_ground_state": ["The learned potential PET-MAD, first guess at the structure, which DFT may not use (4 atoms): 18 s on 4 vCPUs (AMD EPYC).", "r²SCAN single point, 15 runs: from 7 s (4 atoms, 120 k-points, spin-polarised) to 18 s (8 atoms, 288 k-points, spin-polarised, light settings) on 4 vCPUs (AMD EPYC), summing to 2.9 min.", "r²SCAN single point, 9 runs (spin-polarised): from 12 s (16 atoms, 132 k-points, light settings) to 48 s (16 atoms, 612 k-points) on 16 vCPUs (AMD EPYC), summing to 2.8 min.", "r²SCAN relaxation, 4 runs (spin-polarised): from 14 s (4 atoms, 432 k-points, 5 steps) to 64 s (16 atoms, 612 k-points, 4 steps) on 16 vCPUs, summing to 2.7 min.", "r²SCAN single point with band energies (16 atoms, 612 k-points, bands at 156 k-points, spin-polarised): 69 s on 16 vCPUs (AMD EPYC).", "Together these used 2.0 vCPU-hours."]}}